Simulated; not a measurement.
{"material": "amorphous SiO₂/largely crystalline HfO₂ with an oxide layer of 50% Ge and 50% Sr, at 3.6×10¹⁴ cations/cm²", "family": "thinner and thicker dipole layers between amorphous silica and largely crystalline hafnia", "design": {"dopant": "Sr", "codopant": "Ge", "share": 50, "cations": 4}, "added_cations_1e14_per_cm2": {"Ge": 1.81, "Sr": 1.81}, "method": "Learned potentials made this structure. NEP89 quenched the two films, and PET-MAD relaxed them, and then, with every mass set to 25 u, melted the middle of the stack at 5000 K, held it at 3200 K for 4.5 ps, cooled it to 1400 K in 9 ps and then to 100 K, and relaxed it. r²SCAN at 500 eV (PAW, Γ point, dipole correction) then relaxed it for up to 12 steps, towards 0.12 eV/Å. Atoms tagged 0 stayed where the potentials put them, and those tagged 2 moved as one body. The undoped stacks' and crystalline oxides' values were calculated beforehand in the DFT code, with the same PAW files. A threshold shift is the vacuum step of a blank, which is the same stack with a layer of HfO₂, less this stack's. The blank's layer has as many cations as this one. What HSE06 adds to the blank is taken from a blank with eight. No cell was tested for whether bonds still join the silica to the hafnia.", "check_against_measurements": "At this dose the method failed its check. With La, Al and Y, mean shifts from the blank were 0.165 V off, where predicting no shift gives 0.166, though the three came out in the measured order. From the stack with no layer, which wasn't the check's zero, they were 0.05 V off. The measured values were interpolated or scaled from other doses, and the other elements and quantities are unchecked at this one. No measured shift was compared for Ge. Measured with Sr alone, in other stacks: the most negative of five caps of unknown dose (Kirsch et al., Applied Physics Letters, 2008), whose shifts were 0.25 to 0.6 V in size (Sivasubramani et al., VLSI Symposium 2007).", "limits": "There is no silicon channel, gate metal or fixed charge, and the layer was put at the interface by hand. The potentials have no explicit long-range electrostatics. PET-MAD's energies favour large dipoles more than r²SCAN's do, so it probably exaggerates differences between layers. The slab's free faces can set its gap. The melt's height is fixed by an assumed volume for each oxide, which the added thickness mostly repeats.", "note": "This is one small glass. Its step scatters from glass to glass by 0.6 to 1.2 V, depending on the layer, so only the mean of many is a prediction. A state's shares are as the DFT code divides it among the atoms, and another division would give other shares.", "zero_of_the_shifts": "The blank only adds HfO₂ to HfO₂, which should shift nothing, yet its vacuum step lies 0.21 ± 0.05 V from that of the stack with no layer, for an unknown cause. So the zero of these shifts is unsure by about that much, and those from the blank were mostly more negative than the measured ones.", "threshold_shift_of_all_cells_V": {"mean": -0.44, "standard_error": 0.072, "cells": 128, "mean_from_the_stack_with_no_layer": -0.226}, "r2SCAN": {"vacuum_step_hafnia_less_silica_eV": -2.308, "slab_gap_eV": 3.099, "highest_filled_state_shares": {"O": 0.93, "Si": 0.05, "Hf": 0.01, "Ge": 0.0, "Sr": 0.01}, "lowest_empty_state_shares": {"O": 0.49, "Si": 0.01, "Hf": 0.28, "Ge": 0.21, "Sr": 0.01}, "threshold_shift_V": 0.414, "largest_force_left_eV_per_angstrom": 0.659, "dopants": {"Ge": {"effective_coordination_number": 4.47, "oxygen_bond_angstrom": 1.801, "share_of_its_oxygens_on_Si": 0.22, "share_of_its_oxygens_on_Hf": 0.78}, "Sr": {"effective_coordination_number": 5.55, "oxygen_bond_angstrom": 2.528, "share_of_its_oxygens_on_Si": 0.64, "share_of_its_oxygens_on_Hf": 0.55}}, "Si_O_Si_bridges": 43, "oxygens_on_one_Si": 9, "O_O_bonds": 0}, "structure_from_the_learned_potentials": {"cell_angstrom": [10.5, 10.5, 28.0], "elements": "O O O Si O Si O Si O O O Si Si O Si O Si O O Si O O O Si Si O O O Si Si O Si O Si O Si O Si O Si O O Si O Si O O O O Si O O O O O O O O O O Si O Si O Si O O O O O Si O O O O O Hf O Hf Hf Hf Hf O O O O Hf O O Hf O O Hf O O Hf O O Hf O O O Hf O O O O Hf O Hf Hf O O O Hf O Hf O Hf O Hf O O Hf O O O O O O O O O O Hf Hf O Hf O Hf O O Hf O O O Ge O O Sr Ge O Sr O", "tags": "0001011001011100000101101101110001101010100110110100101011000011010100011111211122112121222222122211211121212212221112121112222121121121221221121111111111", "positions_angstrom": [[5.747, 2.725, 7.834], [1.735, 3.892, 5.866], [0.318, 4.396, 8.012], [6.406, 2.915, 9.335], [6.294, 5.914, 7.694], [5.23, 7.129, 12.886], [1.55, 1.979, 12.01], [0.259, 4.372, 6.385], [9.318, 0.576, 5.604], [0.273, 8.519, 10.527], [5.131, 6.697, 5.599], [0.022, 8.374, 12.161], [0.81, 4.939, 9.44], [8.826, 4.698, 12.681], [8.843, 1.992, 6.264], [10.344, 5.91, 5.982], [7.461, 5.685, 8.797], [9.013, 8.357, 6.244], [1.593, 8.544, 7.968], [6.872, 8.286, 10.608], [6.5, 4.325, 5.644], [5.431, 8.766, 10.116], [9.114, 8.916, 12.864], [5.953, 2.95, 6.245], [1.461, 8.015, 9.507], [6.631, 8.019, 12.334], [3.918, 0.04, 8.831], [10.032, 5.081, 10.435], [10.161, 5.279, 12.046], [4.131, 8.937, 9.194], [9.634, 3.344, 5.774], [9.035, 6.769, 6.446], [1.346, 0.962, 8.637], [2.031, 3.418, 11.682], [3.539, 3.878, 12.216], [6.416, 5.857, 6.065], [1.26, 9.131, 12.876], [2.049, 9.017, 6.486], [7.041, 1.538, 9.871], [10.226, 0.905, 8.667], [7.258, 6.807, 10.03], [4.352, 7.884, 7.937], [3.193, 3.701, 6.594], [1.445, 6.418, 9.331], [7.819, 8.311, 13.699], [0.735, 9.336, 5.628], [2.886, 8.476, 10.13], [4.932, 5.995, 11.736], [9.304, 1.963, 7.833], [5.078, 4.316, 11.848], [8.743, 6.346, 8.019], [9.842, 10.011, 7.94], [8.257, 6.86, 14.184], [4.4, 3.028, 5.681], [7.83, 9.559, 10.51], [3.531, 5.275, 7.075], [5.394, 3.589, 10.427], [3.964, 8.14, 13.058], [7.236, 1.981, 5.929], [2.794, 10.474, 6.593], [9.833, 9.723, 6.34], [7.792, 6.409, 5.491], [8.141, 0.699, 10.801], [8.211, 1.154, 12.297], [3.943, 6.858, 6.701], [9.641, 0.929, 10.155], [7.516, 4.09, 9.114], [0.054, 6.792, 12.448], [2.828, 7.73, 5.888], [3.059, 2.506, 7.716], [2.815, 0.906, 7.946], [6.112, 4.044, 13.054], [7.337, 2.609, 16.983], [6.94, 9.103, 14.81], [2.293, 5.338, 18.516], [8.856, 3.746, 15.073], [0.484, 5.398, 22.079], [5.912, 7.84, 18.699], [9.282, 3.69, 16.967], [2.029, 8.843, 16.806], [2.235, 8.062, 20.974], [7.483, 5.398, 22.079], [1.004, 4.461, 12.537], [7.105, 5.134, 16.515], [7.484, 6.651, 20.495], [5.706, 2.507, 18.917], [9.233, 8.062, 20.977], [4.044, 2.578, 16.933], [7.481, 3.927, 20.691], [5.73, 2.811, 20.981], [0.482, 9.177, 20.691], [9.232, 4.25, 22.506], [7.484, 0.146, 22.085], [7.481, 1.4, 20.503], [9.227, 2.166, 18.768], [0.483, 0.145, 22.085], [5.738, 9.499, 22.506], [2.233, 4.248, 22.509], [0.635, 1.185, 18.37], [7.987, 10.027, 17.536], [7.486, 9.179, 20.688], [0.092, 10.001, 17.375], [7.448, 6.33, 18.34], [0.431, 4.922, 16.869], [5.728, 1.443, 22.458], [2.44, 0.05, 17.999], [2.231, 6.691, 22.447], [0.484, 6.275, 18.358], [5.733, 6.693, 22.449], [3.982, 5.398, 22.077], [7.507, 5.029, 14.219], [3.98, 3.925, 20.689], [9.231, 9.497, 22.509], [9.234, 1.441, 22.458], [6.126, 8.902, 16.788], [9.233, 7.792, 18.933], [7.349, 1.252, 18.375], [2.23, 1.438, 22.46], [2.206, 3.783, 16.94], [5.73, 4.252, 22.503], [3.972, 1.253, 18.375], [4.042, 5.156, 16.712], [5.638, 6.384, 14.226], [2.231, 2.808, 20.984], [0.483, 6.65, 20.494], [3.983, 6.651, 20.494], [2.235, 9.496, 22.504], [9.1, 5.162, 18.513], [9.235, 6.691, 22.451], [5.568, 0.127, 17.749], [2.151, 3.65, 15.101], [0.483, 1.398, 20.502], [2.198, 7.823, 18.701], [7.843, 7.692, 16.858], [9.231, 2.81, 20.983], [3.973, 6.555, 18.269], [3.98, 1.399, 20.502], [5.736, 8.062, 20.975], [0.433, 2.397, 16.855], [3.985, 0.145, 22.084], [3.988, 9.178, 20.691], [2.218, 2.484, 18.851], [5.631, 3.907, 17.262], [0.483, 3.925, 20.692], [0.177, 7.665, 16.866], [2.666, 10.004, 15.213], [2.565, 8.769, 13.987], [2.105, 7.511, 15.13], [1.896, 3.95, 10.125], [3.052, 5.464, 14.208], [9.285, 8.747, 17.417], [5.685, 5.271, 18.72], [10.076, 2.196, 13.351], [4.164, 8.144, 16.886]]}, "structure_after_r2SCAN": {"cell_angstrom": [10.5, 10.5, 28.0], "elements": "O O O Si O Si O Si O O O Si Si O Si O Si O O Si O O O Si Si O O O Si Si O Si O Si O Si O Si O Si O O Si O Si O O O O Si O O O O O O O O O O Si O Si O Si O O O O O Si O O O O O Hf O Hf Hf Hf Hf O O O O Hf O O Hf O O Hf O O Hf O O Hf O O O Hf O O O O Hf O Hf Hf O O O Hf O Hf O Hf O Hf O O Hf O O O O O O O O O O Hf Hf O Hf O Hf O O Hf O O O Ge O O Sr Ge O Sr O", "tags": "0001011001011100000101101101110001101010100110110100101011000011010100011111211122112121222222122211211121212212221112121112222121121121221221121111111111", "positions_angstrom": [[5.747, 2.725, 7.834], [1.735, 3.892, 5.866], [0.318, 4.396, 8.012], [6.49, 2.841, 9.272], [6.294, 5.914, 7.694], [5.068, 6.885, 12.851], [1.704, 1.675, 11.4], [0.259, 4.372, 6.385], [9.318, 0.576, 5.604], [0.261, 8.316, 10.55], [5.131, 6.697, 5.599], [-0.007, 7.986, 12.136], [0.922, 4.879, 9.398], [9.21, 4.011, 12.716], [8.843, 1.992, 6.264], [10.344, 5.91, 5.982], [7.461, 5.685, 8.797], [9.013, 8.357, 6.244], [1.593, 8.544, 7.968], [6.801, 8.194, 10.611], [6.5, 4.325, 5.644], [5.384, 8.708, 10.126], [9.022, 8.389, 12.756], [5.953, 2.95, 6.245], [1.466, 7.962, 9.485], [6.479, 7.774, 12.296], [3.918, 0.04, 8.831], [10.174, 4.811, 10.432], [10.361, 4.864, 12.039], [4.102, 8.936, 9.187], [9.634, 3.344, 5.774], [9.035, 6.769, 6.446], [1.346, 0.962, 8.637], [2.191, 3.136, 11.375], [3.657, 3.422, 12.104], [6.416, 5.857, 6.065], [1.096, 8.859, 13.0], [2.049, 9.017, 6.486], [7.103, 1.451, 9.787], [10.226, 0.905, 8.667], [7.226, 6.726, 10.053], [4.352, 7.884, 7.937], [3.193, 3.701, 6.594], [1.489, 6.374, 9.291], [7.783, 7.636, 13.497], [0.735, 9.336, 5.628], [2.861, 8.469, 10.124], [4.9, 5.683, 11.767], [9.304, 1.963, 7.833], [5.109, 4.041, 11.763], [8.743, 6.346, 8.019], [9.842, 10.011, 7.94], [8.058, 6.069, 13.603], [4.4, 3.028, 5.681], [7.802, 9.421, 10.46], [3.531, 5.275, 7.075], [5.43, 3.436, 10.331], [3.814, 7.903, 12.854], [7.236, 1.981, 5.929], [2.794, 10.474, 6.593], [9.833, 9.723, 6.34], [7.792, 6.409, 5.491], [8.113, 0.554, 10.756], [8.15, 0.887, 12.274], [3.943, 6.858, 6.701], [9.636, 0.841, 10.163], [7.516, 4.09, 9.114], [0.147, 6.409, 12.415], [2.828, 7.73, 5.888], [3.059, 2.506, 7.716], [2.815, 0.906, 7.946], [6.133, 3.718, 12.964], [7.206, 0.78, 16.462], [7.089, 8.2, 14.83], [2.15, 3.34, 17.955], [8.747, 2.492, 14.732], [0.28, 3.336, 21.539], [5.729, 5.839, 18.14], [9.161, 1.748, 16.458], [1.857, 7.021, 16.565], [2.03, 6.001, 20.434], [7.278, 3.337, 21.539], [1.268, 4.109, 12.404], [6.681, 3.487, 15.964], [7.28, 4.589, 19.956], [5.467, 0.488, 18.35], [9.029, 6.0, 20.437], [3.859, 0.702, 16.354], [7.277, 1.865, 20.152], [5.526, 0.749, 20.441], [0.278, 7.116, 20.152], [9.027, 2.189, 21.966], [7.28, -1.915, 21.545], [7.277, -0.662, 19.964], [9.046, 0.174, 18.237], [0.279, -1.916, 21.546], [5.533, 7.438, 21.967], [2.029, 2.187, 21.969], [0.428, -0.733, 17.833], [7.78, 7.959, 17.367], [7.281, 7.118, 20.148], [-0.143, 8.093, 16.824], [7.233, 4.387, 17.801], [0.287, 2.976, 16.418], [5.524, -0.619, 21.918], [2.14, -1.984, 17.957], [2.027, 4.629, 21.907], [0.308, 4.297, 17.858], [5.528, 4.632, 21.909], [3.777, 3.337, 21.537], [7.701, 4.116, 14.096], [3.775, 1.864, 20.149], [9.027, 7.436, 21.97], [9.03, -0.621, 21.918], [5.938, 7.014, 16.239], [9.028, 5.753, 18.373], [7.141, -0.69, 17.822], [2.026, -0.623, 21.92], [2.064, 1.906, 16.306], [5.526, 2.191, 21.963], [3.718, -0.714, 17.745], [3.912, 3.281, 16.19], [5.303, 6.264, 14.313], [2.026, 0.746, 20.444], [0.278, 4.588, 19.954], [3.779, 4.589, 19.954], [2.031, 7.435, 21.965], [8.855, 3.162, 17.935], [9.031, 4.63, 21.911], [5.356, -1.803, 17.18], [1.977, 2.235, 14.483], [0.278, -0.663, 19.962], [1.955, 5.783, 18.276], [7.722, 5.746, 16.195], [9.027, 0.749, 20.443], [3.805, 4.559, 17.806], [3.776, -0.662, 19.962], [5.531, 6.001, 20.435], [0.298, 0.465, 16.237], [3.781, -1.916, 21.545], [3.783, 7.117, 20.151], [2.023, 0.535, 18.278], [5.462, 1.976, 16.696], [0.279, 1.864, 20.152], [0.08, 5.72, 16.394], [2.69, 8.78, 15.533], [2.428, 8.123, 13.912], [1.904, 6.568, 14.538], [2.133, 3.962, 9.961], [3.003, 4.432, 14.214], [9.107, 6.786, 16.895], [5.522, 3.228, 18.242], [10.419, 1.506, 12.969], [3.817, 6.17, 16.522]]}, "run_times": ["melt and quench of 2 cells with the learned potential PET-MAD, 64 runs (154 atoms): 1,842 to 5,367 s each on 4 vCPUs (AMD EPYC, Intel Xeon).", "r²SCAN relaxation, 128 runs (154 atoms): 109 to 813 s each on 16 vCPUs (AMD EPYC, Intel Xeon).", "HSE06 single point, 4 runs (154 atoms): 447 to 645 s each on 16 vCPUs (AMD EPYC)."]}